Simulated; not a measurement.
{"formula": "Zr3Ga2", "space_group": "P4/mbm", "property": "surface energy and work function", "of": {"face": "(1 0 0)", "termination": "half a plane of Zr, with Ga at 0.89 Å beneath it as cut"}, "method": {"name": "r²SCAN on a slab", "program": "dft", "known_error": "In our r²SCAN tests on four faces of Fe and Ni, work functions were 0.25 to 1.0 eV too low, and Fe's mean surface energy matched measurement; other magnets' are untested."}, "notes": ["Those differ slightly, which adds to the error of any difference between the runs, and can by itself fail a check.", "The slab was started in the crystal's magnetic order, and no other was tried at the face.", "The surface stress is rough: in our test on one face of a metal, it went from 0.8 to 1.9 N/m with the mesh and the thickness.", "The moments are sizes, for each element's outermost atoms, however deep those lie. Each is within a sphere whose radius is about 0.4 of its atom's shortest bond, so a change in that bond at the face changes the value by that alone.", "The cut leaves half of one plane on each side, and a face that ends in a whole plane can have very different values.", "The cut breaks 22.0 Zr–Ga (2.90 to 2.91 Å), 18.3 Zr–Zr (3.28 to 3.66 Å) and 3.7 Ga–Ga (2.53 Å) bonds per nm², for the two new faces together.", "The slab is bare and stoichiometric. A learned potential (PET-OMat) chose its cut and starting positions, from which r²SCAN relaxed it. A reconstruction may have been missed, and no other thickness was tried.", "The remaining notes are on the crystal's structure and ground state.", "r²SCAN can give a metal moments that are too large, or that the real one lacks, and can choose the wrong order."], "structure": {"cell": {"a": 7.325, "c": 3.726}, "sites": [["Zr", "2a", 0, 0, 0], ["Zr", "4h", 0.1768, 0.6768, 0.5], ["Ga", "4g", 0.3779, 0.8779, 0]], "relaxed_in": "r²SCAN", "starting_structure": "a measured one from the Crystallography Open Database", "slab": {"atoms": 80, "thickness_A": 14.6, "surface_cell": {"a": 7.45, "b": 14.65, "gamma": 90.0}}}, "values": {"surface_energy_J_per_m2": 1.9, "work_function_eV": 3.74, "tensile_surface_stress_averaged_over_directions_N_per_m": 1.0, "outer_atoms_move_out_from_slab_middle_A": {"Zr": -0.22}, "moment_within_spheres_of_topmost_atoms_μB": {"Zr": 0.73}, "their_moment_within_spheres_in_the_crystal_μB": {"Zr": 0.57}}, "ground_state": {"method": "r²SCAN", "program": "dft", "energy_above_hull_meV_per_atom": 0, "magnetic_order": "antiferromagnetic"}, "notes_on_the_results": {"notes": ["Another cut of this face gives 1.91 J/m², as the mean of its two sides."]}, "run_times": {"this_property": ["The learned potential PET-OMat, first guess at the structure, which DFT may not use (20 atoms): 8 s on 4 vCPUs (AMD EPYC).", "The learned potential PET-OMat, screening and relaxations of candidate slabs, 5 runs: from 61 s (at most 96 atoms, 1 face) to 2.0 min (at most 96 atoms, 8 faces) on 16 vCPUs, summing to 7.1 min.", "r²SCAN relaxation in a fixed cell, 4 runs (spin-polarised, cell with vacuum): from 3.3 min (40 atoms, 25 k-points, 6 steps) to 8.8 min (80 atoms, 15 k-points, 5 steps) on 16 vCPUs, summing to 21 min.", "r²SCAN single point, 9 runs (spin-polarised): from 1.9 min (20 atoms, 576 k-points) to 8.8 min (80 atoms, 32 k-points, cell with vacuum) on 16 vCPUs (AMD EPYC), summing to 43 min.", "r²SCAN relaxation in a fixed cell (40 atoms, 20 k-points, spin-polarised, cell with vacuum, 5 steps): 26 min on 16 vCPUs (AMD EPYC).", "r²SCAN relaxation in a fixed cell (80 atoms, 10 k-points, spin-polarised, cell with vacuum, 4 steps): 50 min on 32 vCPUs (AMD EPYC).", "r²SCAN single point (40 atoms, 48 k-points, spin-polarised, cell with vacuum): 22 min on 16 vCPUs (AMD EPYC).", "r²SCAN single point (80 atoms, 24 k-points, spin-polarised, cell with vacuum): 47 min on 32 vCPUs (AMD EPYC).", "Together these used 83 vCPU-hours.", "These runs were for 6 cuts of its faces together."]}}